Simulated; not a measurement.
{"material": "amorphous Al₄₉Si₃₃B₁₈ oxynitride with 39% N", "nominal_atomic_percent": {"Al": 20.47, "B": 7.52, "N": 22.7, "O": 35.51, "Si": 13.79}, "how_its_cells_were_made": "The learned potential PET-MAD-S 1.6 cooled 6 melts of about 101 atoms (starting temperature 4100 to 4400 K) at 110 to 120 K/ps, with its pressure corrected to DFT's, to 45% of their starting temperature, and then to 300 K in a few ps. VASP, in r²SCAN+rVV10 without spin, then relaxed each glass's atoms and volume at 0 K. Springs kept the hot anions from pairing. So fast a quench leaves more disorder than a real glass has, and the composition may really crystallise or unmix.", "caution": "Some of these results are doubtful; see the notes after them.", "cell": "Number 2 of 6. One cell's values scatter about the glass's.", "atoms_in_the_cell": {"Al": 20, "B": 7, "N": 23, "O": 34, "Si": 14}, "structure": {"method": "A learned potential's quench, last relaxed in r²SCAN+rVV10 by our DFT code.", "cubic_cell_side_angstrom": 10.216, "positions_angstrom": {"Al": [[7.04, 7.25, 8.5], [1.65, 7.76, 0.73], [10.05, 1.29, 8.26], [3.44, 2.04, 5.8], [8.29, 9.42, 3.26], [8.05, 0.84, 1.23], [9.14, 7.88, 0.97], [1.05, 9.86, 4.62], [9.79, 6.2, 6.43], [10.2, 1.8, 3.27], [7.69, 3.44, 2.93], [2.36, 4.76, 1.38], [1.39, 0.66, 0.71], [1.16, 6.96, 3.48], [8.74, 0.2, 5.84], [9.75, 4.26, 8.37], [5.98, 3.96, 5.72], [2.42, 2.88, 8.58], [4.39, 7.69, 7.76], [5.2, 10.01, 2.08]], "B": [[5.73, 8.41, 9.96], [0.76, 9.23, 7.4], [3.59, 2.13, 0.78], [3.45, 8.57, 3.83], [6.15, 4.4, 8.74], [0.32, 7.19, 8.63], [6.17, 1.32, 6.39]], "N": [[1.19, 5.44, 6.03], [9.57, 0.28, 4.08], [6.84, 8.94, 9.23], [8.89, 2.33, 2.04], [6.92, 6.49, 4.42], [2.78, 1.57, 9.94], [8.12, 5.1, 2.18], [4.92, 4.86, 4.46], [6.2, 4.5, 7.45], [10.21, 3.29, 4.43], [1.16, 10.2, 8.33], [8.88, 3.99, 9.9], [3.75, 3.56, 1.01], [2.85, 6.45, 0.74], [5.06, 8.57, 0.99], [2.09, 5.07, 3.41], [3.15, 1.67, 7.47], [2.07, 8.4, 4.08], [1.52, 1.28, 2.43], [9.77, 6.18, 4.34], [5.26, 7.1, 9.35], [6.28, 4.49, 10.13], [5.21, 5.86, 1.94]], "O": [[3.07, 3.89, 5.83], [3.68, 9.22, 8.21], [2.13, 9.35, 0.78], [9.03, 4.44, 6.72], [6.89, 0.13, 2.5], [2.68, 4.57, 8.34], [7.91, 8.82, 5.07], [9.31, 1.88, 6.5], [3.5, 6.54, 6.86], [8.61, 0.18, 7.97], [0.43, 7.25, 1.92], [6.11, 3.19, 2.31], [0.2, 9.57, 6.19], [0.92, 3.85, 1.05], [4.45, 7.61, 3.86], [5.94, 7.8, 6.8], [8.21, 7.03, 6.94], [8.23, 7.73, 2.57], [0.19, 7.8, 9.82], [4.13, 1.24, 1.77], [3.98, 9.87, 3.45], [8.05, 6.66, 10.1], [2.38, 0.85, 4.86], [0.64, 2.93, 8.25], [10.14, 5.95, 8.33], [7.59, 3.49, 4.8], [3.55, 2.61, 3.86], [7.12, 0.88, 5.59], [7.19, 1.25, 10.02], [5.27, 2.27, 5.84], [9.06, 9.62, 1.34], [6.06, 0.96, 7.71], [0.77, 7.84, 7.51], [10.13, 1.53, 10.18]], "Si": [[7.85, 5.09, 0.47], [2.62, 5.21, 6.87], [7.14, 7.56, 5.74], [0.72, 4.79, 4.53], [2.85, 0.38, 8.47], [5.3, 4.2, 1.33], [7.15, 0.29, 8.73], [4.48, 6.93, 0.75], [2.98, 1.14, 3.21], [5.35, 6.26, 3.62], [8.3, 6.3, 3.36], [9.03, 3.21, 5.64], [9.8, 3.02, 0.71], [3.41, 4.22, 4.21]]}}, "density": {"method": "The volume that VASP's r²SCAN+rVV10 gave after the learned potential's quench.", "known_error": "It was 4% from the measured density (root mean square) in 45 oxide glasses and dense films.", "g_per_cm3": 2.92}, "thermal_conductivity": {"method": "Calculated by the harmonic theory of Allen and Feldman, in r²SCAN+rVV10 without spin, by our plane-wave PAW DFT code. That relaxed the cell's atoms again at its volume, to 0.003 eV/Å, and found its force constants by perturbation theory, at 500 eV and Γ. They were interpolated to 4×4×4 wavevectors, with the long-ranged forces of the Born charges. A mode's diffusivity sums its couplings to the others by the heat flux, and we gave that sum's delta function a Gaussian's standard deviation of 1.7 meV, which is four spacings of the lower half of the modes. The modes have Bose–Einstein statistics, and the structure is frozen at every temperature. Anharmonicity, the long free paths of sound waves, any electrons' heat and a film's interfaces are left out.", "known_error": "It usually reads low, and it failed its check on films. For about 55 bulk oxide glasses at room temperature, it gave a median 0.8 of the measured value, and 0.65 to 1.1 for eight in ten. About a quarter of those were measured as diffusivities, which we multiplied by our own heat capacities. For 19 oxide and nitride films the median was 0.8 too, but that range was 0.5 to 1.6, and it predicted the changes between one laboratory's films no better than assuming none. In–Zn and In–Ga–Zn oxides read 0.45 to 0.75, and no oxide of Hf or Zr could be checked. Other temperatures are nearly unchecked, and the cold values can be much lower still, as Si₃N₄'s was at 100 K.", "cautions": ["Some of these results are doubtful; see the notes after them."], "at_300_k_w_per_m_k": 1.31, "along_x_y_and_z_at_300_k_w_per_m_k": [1.24, 1.37, 1.33], "by_temperature_w_per_m_k": {"100 K": 0.512, "150 K": 0.806, "200 K": 1.03, "250 K": 1.19, "300 K": 1.31, "400 K": 1.47, "500 K": 1.57, "600 K": 1.63}, "notes_on_the_results": {"cautions": ["In this cell, halving or doubling the Gaussian changes the value at 100 K by 13%."]}}, "dielectric_response": {"method": "Perturbation theory in r²SCAN+rVV10 by our DFT code, on a shifted 2×2×2 mesh, with the ions' part from the harmonic modes at Γ. One soft mode can dominate that part in a cell.", "known_error": "These weren't themselves checked against measurements. In 356 oxide cells both constants were a median 2% above those of a method in VASP, whose static constant erred by about 25% against measured oxides. That one was 1.6 to 1.8 times too high for five of nine films with much La or Zr, and only 0.4 to 0.6 of the four highest measured constants, those of Nb₂O₅, SrTa₂O₆, LaLuO₃ and a bismuth borate.", "electronic_dielectric_constant": 3.23, "static_dielectric_constant": 7.72, "mean_born_charges_e": {"Al": 2.83, "B": 2.06, "N": -2.23, "O": -1.9, "Si": 3.21}}, "notes_on_the_results": {"caution": ["In this cell, as last relaxed in r²SCAN+rVV10 by our DFT code, boron has only two neighbours within 2 Å at 1 of 7 sites. The learned potential's fast quench often leaves such atoms, which a real glass needn't have. In r²SCAN+rVV10, cells with them typically have a harmonic mode at 1,800 to 2,100 cm⁻¹, which cells without them lack."]}, "run_times": ["r²SCAN+rVV10 relaxation, perturbation theory with a field and Allen–Feldman sums in our DFT code (98 atoms): 335 s on 16 vCPUs (AMD EPYC)."]}